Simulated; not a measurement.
{"film": "Ni2Al3", "face": "Ni₂Al₃(10-11)", "precursor": "Ni(CH2CHCH2)Cp", "co_reactants": ["AlCl3", "H2"], "abbreviations": {"CpH": "cyclopentadiene, C5H6", "Cp": "cyclopentadienyl, C5H5"}, "about": "A calculated cycle of thermal atomic layer deposition (ALD), in growth on one face of the film itself, so it says nothing of nucleation on another material. Its values are calculated, and use a measurement only where they say so. The precursor and the process may never have been tried, and volatility wasn't calculated. * marks an adsorbed species, (g) a gas and (s) a solid. Formulas show which atoms are joined, and no multiple bonds.", "caveat": "In rev-vdW-DF2's tests of this slab with Cl, CO and an adatom, a finer k-mesh than the energies' moved an energy of adsorption by up to 0.01 eV (0.9%), a wider cell (where the site was the same) by 0.01 eV (0.9%), and more held layers by 0.04 eV (2.9%), where the percentages are of those energies' mean size.", "series": ["Thermal ALD on Ni₂Al₃(10-11) with AlCl3 and then H2, in which the metal's precursor changes", "Thermal ALD on Ni₂Al₃(10-11) from Ni(CH2CHCH2)Cp, in which the co-reactant changes", "Thermal ALD from Ni(CH2CHCH2)Cp and AlCl3 and then H2, in which the film or its face changes"], "conditions": "Ni(CH2CHCH2)Cp at 10 Pa for 2 s, then AlCl3 at 100 Pa for 10 s, then H2 at 100 Pa for 10 s, each followed by 5 s in vacuum. Single AlCl3 units are in equilibrium with larger molecules, which are taken to land as such units with no barrier.", "method": {"slab": "The slab was cut from the crystal at rev-vdW-DF2's lattice (a = 4.023, c = 4.895 Å), and is 8.5 Å thick, with its lowest 56% of atoms held and Al outermost. In rev-vdW-DF2 it had the lowest surface energy of 27 endings of 9 low-index faces that aren't polar, each in its smallest cell, at chemical potentials midway between those of the film's equilibria with its two neighbouring solids.", "dft": "Plane-wave PAW DFT in our DFT code. Each adsorbed fragment and each step was calculated alone on a slab about 11 to 14 Å wide. Learned potentials proposed poses and paths, and rev-vdW-DF2 gave the structures and the adsorbates' harmonic vibrations. r²SCAN+rVV10, optB88-vdW and RPBE are single points on those. optB88-vdW is close kin to rev-vdW-DF2, so their agreement shows little. RPBE has no dispersion, and can leave a molecule unbound on those structures, which acts as a false barrier to its landing, so its kinetics means little for bulky precursors.", "network": "The steps were listed by rule: the loss of each ligand, the scissions of small fragments, chosen transfers of H and of ligands, and the ways to volatile products. A step outside that list may be faster. A metal complex or silane that any of our cycles doses is taken only in the pose in which it lands, even where a step makes it on the face. Some have a form that is lower by 0.2 to about 2 eV, so such a step can be far too slow. A larger ligand breaks down only by the one or two routes that a rough search with the learned potential PET-MAD found easiest, and takes H in one order. That choice matters: for one Ru precursor, adding other cycles' carbon fragments cut the growth 7 to 600 times, and the precursor's own deposition thousands of times. The co-reactant by itself runs on all this cycle's steps, which depend on the precursor's ligands, so its own deposit, and whether growth counts as self-limited, can differ greatly between cycles on one face.", "rates": "Harmonic transition-state theory, on the adsorbates' own modes less a saddle's lowest, with those under 50 cm⁻¹ raised to that, and ideal gases with their full entropy. There's no tunnelling, and equivalent paths count once. Diffusion and a molecule's landing in its adsorbed state are assumed to have no barrier. An atom joins or leaves a solid, with no barrier, as a bare adatom. On a flat face a lone one usually lies well above the solid, so the last ligand may leave more easily at a real step or island. A metal atom can also do so with one of the face's O, as at a kink, and in a further run with one halogen. Either can give etching, which may or may not be real. Where DFT's layers of a compound film's own elements, or of Al or Zn, gather into islands, atoms also pass straight between those and the solids, which can speed etching as well as growth, though a step's values are a lone adatom's. Other atoms first have to leave theirs.", "simulation": "Our own mean-field rate equations, with 15 sites a nm² and nothing fitted to measurements, ran from the clean face for up to 100 cycles. Residues can go on building up for thousands, so even a growth that isn't marked as still changing may later fall, or stop. By-products never return, one with a metal, Si or B but no C or H leaves no faster than its vapour pressure in that functional allows (where it isn't also a reactant, and the calculated solids and 100 Pa of O2 can make it up; RPBE's is often many powers of ten above the others', and can give false etching), and the face keeps its structure. In a cycle, residues stay on top and block the face, and a solid that their chemical potentials favour is only noted. The precursor was also run by itself, on the steps that all its cycles on this face share, and once more with its metal's carbides, nitrides, oxides and phosphides free to grow and one atomic layer of the film within reach. Any carbon of its own can also become graphite, with no barrier, in a third such run, and in no other. In those three its own O, and its N except on a nitride, are crowded as its other fragments are. No other solid has a surface of its own, so the model can miss the growth of an oxide that ends a real window. The cycles ended sooner only where they repeated exactly, or were very slow to integrate. Any others are marked as still changing if their deposit varied by over 5% plus 0.005 atoms a nm² in the last 30, unless they swing. A swing's mean can depend on the time steps. The metal and each calculated compound of the film's two elements can grow, with no barrier to nucleation or to mixing, though a bare metal atom reaches a compound only through its pure solid, and one atomic layer of the earlier film can react in each cycle, or in the whole of a reactant's run by itself. Many windows rest on that depth. Bare foreign adatoms that are under 1e-20 a site name no solid, unless the face also holds islands of them, or bare carbon chains.", "crowding": "A fragment's binding weakens as in DFT's layers of it, or of one with the same two or more atoms other than H, and steeply beyond the densest, which a small cell can make too sharp for a large ligand. Any other, and NH3, is raised by the layer's spreading pressure times its van der Waals footprint, and if it's volatile by at most its binding. Any attraction in DFT's layers is left out, unless single atoms gather into islands. A gas with a calculated vapour pressure counts as volatile above 1e-4 Pa, a sharp switch that can itself start or stop the growth. Only this cycle's own layers lend their curves, so another cycle on this face may crowd the same fragment differently. A molecule that may lie on top of the layer takes almost no room, so one that evaporates slowly can pile up past a layer. A metal complex's saddle is raised as its reactants are, and any other by the mean of its two sides. There are no hydrogen bonds between unlike species, so NH3 and H2O are hindered too much. In 5678 of our rev-vdW-DF2 calculations of a fragment or a saddle in a layer of another, made after this rule was chosen, the mean rise was 0.52 eV, and 0.80 eV by this rule, whose mean error was 0.50 eV (77% of the rises' mean size). 40% of those layers were of O, CO, Cl or F, and 75% on pure metals. A full layer can jam, since a step's products need their whole size in it, which can give a false lack of growth. Growth can be very sensitive to those sizes: making one residue 7% smaller cut one cycle's a hundredfold, and giving fragments that differ only in H their own sizes, in place of one, moved some onsets by over 200 K, in several functionals alike. The model also assumes that H crowds only H, that bare metal atoms crowd only each other, that a co-reactant's own O, N, halogen, Si, B, Al or Zn species crowd only each other (but for O beside a halide or oxide precursor), and that all the rest crowd each other. In DFT's layers those groups do crowd each other. The assumption stands in for a real layer's defects and for reactions on top of it, so the groups' amounts can add up to more than a real face holds. One further run has a single group. Where a layer was calculated in two cells, and its lone fragment binds more strongly in the wider one than in the narrower, that gain is left out, as is any smaller repulsion."}, "checks_against_measurements": ["This model missed our pass mark against published processes (70% of each outcome right, and temperatures within 50 K, better than guessing their median and 75% in order). So did an earlier version, whose cases guided its changes. It ran at its own doses, on flat faces, and is fitted to no case, but wasn't built blind to any. Growth counted, self-limited or not, at any temperature that the paper tried, unless one foreign solid stayed favoured. The figures are rev-vdW-DF2's. Its new cases are too few for a pass. Of 6 processes that grew the metal, it grew it in 3, but all of those are just old cases with one more dose. In 6 that grew an oxide or a nitride, it grew no metal, but nothing else either. For 7 precursors, its temperatures of decomposition were a mean 219 K from the published ones (42% of the absolute temperature; +162 K with its sign), or 120 K (23%; +40 K) if their carbon can become graphite, against 85 K for guessing their median. Many of the published ones are only upper bounds, and one is disputed. On the old cases, which are no test of the changes, it grew the metal in 19 of the 24 that did (RPBE in 4, and rev-vdW-DF2 in 2 if every adsorbate crowds every other), and wrongly in 3 of the 11 that didn't. It was off by 78 K (16%; +58 K) in 18 lowest reported temperatures of growth, against 47 K for guessing, and by 267 K (50%; +255 K) in 8 of decomposition, or 126 K (24%; +37 K) with graphite, against 86 K. Temperatures outside 50 to 650 °C count as those ends, and without graphite 9 of the 15 precursors didn't decompose below 650 °C. Most of the processes that grew the metal burn the ligands of Ru, Rh or Ir, and none confirms the model's growth from a chloride, or of a silicide or an aluminide.", "The model also missed our pass mark on published processes for Co, Cu, Ni, Pt, W and four nitrides, with no silicide or aluminide among them. They were listed beforehand, but the model was then changed after runs on closely related cycles, and a few weren't calculated. In rev-vdW-DF2 it grew the metal in 13 of 15 that did (7 if every adsorbate crowds every other, and 4 in RPBE), though two of those were only a Cu precursor's own decomposition. The count stayed at 13 until more of nitrogen's steps were added, which made it 14, but that came after these results had been seen, so the gain is no test. It grew the metal in just 2 of 12 more that had been set aside as poorer tests. It grew a conducting nitride in 2 of 10 that did, and only from 450 °C. Of 28 that gave an oxide, another nitride or nothing, it wrongly grew the conductor in 11 (4 with that crowding), and nothing in 14. With O₂ or O₃ as the only co-reactant, all 12 processes of Co, Cu, Ni and W really gave oxides, but it gave the metal in 7. It was off by a mean 122 K (23% of the absolute temperature; +89 K with its sign) in 11 lowest reported temperatures of growth, most of all on the nitrides, against 79 K for guessing their median. In 11 temperatures of decomposition, many only bounds and none on Cu or Ni, it was off by 264 K (51%; +264 K), or 135 K (26%; +84 K) with graphite, against 66 K. Those figures count as 650 °C the 2 that didn't grow below that, and the 7 that didn't decompose (1 with graphite).", "Against the tabulated enthalpies of 26 whole reactions of 12 precursors (halides, carbonyls and RuO₄), for each molecule of precursor, the mean absolute error was 1.57 eV (47% of the mean size) in rev-vdW-DF2, 1.59 (47%) in r²SCAN+rVV10, 1.94 (57%) in optB88-vdW and 1.76 (52%) in RPBE. Every one was too far uphill in every method, so the methods' spread doesn't show this error. VASP repeated three of them in all but RPBE, and was a further 0.05 to 0.36 eV uphill (2% to 13% of the error). In rev-vdW-DF2, 93 differences between them of over 0.3 eV (5.1 on average) were 15% off, and 95% had the right sign. So rev-vdW-DF2 missed our pass mark (0.5 eV and 15%). For 3 that burn two precursors' ligands, the mean absolute error was 5.53 eV (8.9% of the mean size) in rev-vdW-DF2, 4.46 (7.1%) in r²SCAN+rVV10, 5.67 (9.1%) in optB88-vdW and 4.88 (7.8%) in RPBE. So rev-vdW-DF2 missed our pass mark (the same).", "Against 15 barriers of small molecules on Ru, Rh, Ir and NiAl, derived from measurements (three are those of functionals that match molecular beams, one of them RPBE), the mean absolute error was 0.41 eV (46% of the mean size) in rev-vdW-DF2, 0.50 (55%) in r²SCAN+rVV10, 0.35 (39%) in optB88-vdW and 0.16 (18%) in RPBE. On average rev-vdW-DF2 put the 7 from the gas 0.56 eV (77%) too low, the 5 splittings on the surface 0.29 eV (31%) too low and the 3 recombinations 0.28 eV (22%) too high. In rev-vdW-DF2, 29 differences between them of over 0.2 eV (0.87 on average) were 58% off, and 86% had the right sign. So rev-vdW-DF2 missed our pass mark (0.2 eV and 25%, with differences under 50% off and 85% right in sign). RPBE met it. Trends between faces are barely tested. No measured case had a halogen, a precursor or a large ligand, or was on Mo or a silicide.", "Against 9 binding energies of H, O and small molecules on Ru, Rh and Ir, derived from measurements, the mean absolute error was 0.33 eV (29% of the mean size) in rev-vdW-DF2, 0.49 (43%) in r²SCAN+rVV10, 0.33 (29%) in optB88-vdW and 0.29 (25%) in RPBE. In rev-vdW-DF2, all of them were too strong. RPBE's error is mostly that of NH₃ and two alkanes, which it binds too weakly or not at all. In rev-vdW-DF2, 7 differences between them of over 0.2 eV (0.61 on average) were 25% off, and 100% had the right sign. So rev-vdW-DF2 missed our pass mark (0.2 eV and 25%, with differences under 50% off and 85% right in sign). Trends between faces are barely tested. No measured case had a halogen, a precursor or a large ligand, or was on Mo or a compound."], "this_network": {"fragments": 75, "steps": {"with a saddle": 101, "with no saddle on their lowest proposed path": 1, "with an estimated top": 4, "dropped, since a fragment of theirs falls apart by itself": 1}, "layers": 13}, "how_steps_are_given": "All are for the bare face, and count from reactants that lie apart, so crowding changes them. A rate is the constant times each reactant's coverage, and a landing's is for one site at its dose's pressure. The lists of fastest steps rank only scissions, chosen transfers and desorption, and not additions or most other reverse steps, which may be faster.", "cycle": {"simulation": "rev-vdW-DF2's at 400 °C", "outcome": "self-limited growth, off the film's composition, with solid C favoured", "its last cycle's balance for each Ni atom, to two figures, without traces but with side reactions, which an endless supply of gas can make huge": "Ni(CH2CHCH2)Cp(g) + 0.15 AlCl3(g) + 0.2 H2(g) → 0.14 Ni3Al(s) + 0.56 Ni(s) + 1.1 CpH(g) + 0.25 CH2CHCHCH2(g) + 0.12 CH3CHCH2(g) + 0.52 C2H2(g) + 0.44 HCl(g)", "route": "One closed route along that cycle's net flows, for one unit of Ni. Others run beside it, so its net reaction needn't be the balance. On balance this route takes up no AlCl3 and H2.", "net": {"reaction": "Ni(CH2CHCH2)Cp(g) → Ni(s) + CpH(g) + 1/2 CH2CHCHCH2(g) + 1/2 C2H2(g)", "electronic energy, and free energy at 200, 300 and 400 °C with each gas at 1 bar, in eV": {"rev-vdW-DF2": [0.83, 0.0, -0.17, -0.32], "r²SCAN+rVV10": [0.98, 0.15, -0.01, -0.17], "optB88-vdW": [0.74, -0.09, -0.25, -0.41], "RPBE": [0.67, -0.16, -0.32, -0.48]}, "by_other_methods": {"about": "Enthalpy at 298 K, partly from measurement. The gases and the solid's free atoms are in each method, in Gaussians, with rev-vdW-DF2's vibrations. The atoms condense by their elements' measured enthalpies of sublimation (CRC Handbook, 2000), and a compound forms from its elements in rev-vdW-DF2. It has no spin–orbit coupling, whose lowering of a heavy atom would put deposition further downhill. No rate or simulation uses it. Against the tabulated enthalpies of 12 reductions of gaseous halides and oxides by H₂, the mean absolute error was 0.46 eV (20% of the mean size) in ωB97M-V, 0.55 (23%) in ωB97M(2) and 0.35 (15%) in CCSD(T). So ωB97M-V missed our pass mark (0.5 eV and 15%). On the 26 reactions by which the slabs' methods were checked, the mean absolute error was 0.72 eV (21% of the mean size) in ωB97M-V, 0.85 (25%) in ωB97M(2) and 0.32 (9.4%) in CCSD(T). On the 3 that burn ligands, the mean absolute error was 1.68 eV (2.7% of the mean size) in ωB97M-V, 1.68 (2.7%) in ωB97M(2) and 0.32 (2.1%) in CCSD(T) (on the 1 that gave a value). No scored case had Rh or Ir. The double hybrid ωB97M(2) can break down on Ni and Co complexes: it gives 4.0 eV for Ni(CO)4 → Ni + 4 CO, over twice CCSD(T)'s 1.9. No scored case had Co.", "enthalpy_at_25_°C_eV": {"CCSD(T)": 1.09, "ωB97M-V": 0.08, "ωB97M(2)": 2.07}}}, "doses": [{"dose": "Ni(CH2CHCH2)Cp", "sum": "Ni(CH2CHCH2)Cp(g) → Ni(s) + cyclo[CCCHCHCH]* + 1/2 CHCHCHCH* + 1/2 C2H2(g) + 2 H2(g)", "steps": [{"step": "Ni(CH2CHCH2)Cp(g) → Ni(CH2CHCH2)(Cp)*", "rev-vdW-DF2": [-1.16, 0.0, 3.8, 3.8, 3.7], "r²SCAN+rVV10": [-1.26, 0.0, 3.8, 3.8, 3.7], "optB88-vdW": [-1.27, 0.0, 3.8, 3.8, 3.7], "RPBE": [-0.37, 0.0, 3.1, 2.6, 2.2]}, {"step": "Ni(CH2CHCH2)(Cp)* → Ni(cyclo[CCHCHCHCH])(CH2CHCH2)* + H*", "note": "Its top isn't a converged saddle, but is held where a learned potential's was.", "rev-vdW-DF2": [-2.56, 0.03, 12.1, 12.1, 12.1], "r²SCAN+rVV10": [-2.62, 0.09, 11.5, 11.6, 11.7], "optB88-vdW": [-2.61, 0.02, 12.1, 12.2, 12.2], "RPBE": [-1.93, 0.24, 9.9, 10.3, 10.6], "log10_prefactor": 12.4}, {"step": "Ni(cyclo[CCHCHCHCH])(CH2CHCH2)* → Ni(CH2CHCH2)* + cyclo[CCHCHCHCH]*", "rev-vdW-DF2": [-0.26, 0.42, 8.8, 9.5, 10.1], "r²SCAN+rVV10": [-0.23, 0.52, 7.8, 8.7, 9.3], "optB88-vdW": [-0.3, 0.34, 9.7, 10.3, 10.7], "RPBE": [-0.46, 0.34, 9.7, 10.2, 10.6], "bonds_at_the_saddle": "Ni–C 3.25 Å", "log10_prefactor": 13.2}, {"step": "cyclo[CCHCHCHCH]* → cyclo[CCCHCHCH]* + H*", "rev-vdW-DF2": [-0.36, 1.36, 0.0, 2.3, 3.9], "r²SCAN+rVV10": [-0.53, 1.3, 0.6, 2.8, 4.3], "optB88-vdW": [-0.41, 1.38, -0.2, 2.1, 3.7], "RPBE": [-0.24, 1.52, -1.7, 0.9, 2.7], "bonds_at_the_saddle": "C–H 1.65 Å", "log10_prefactor": 14.2}, {"step": "Ni(CH2CHCH2)* → Ni(CH2CHCH)* + H*", "rev-vdW-DF2": [0.05, 1.01, 3.4, 5.0, 6.1], "r²SCAN+rVV10": [0.13, 1.09, 2.7, 4.3, 5.6], "optB88-vdW": [-0.06, 1.03, 3.3, 4.9, 6.0], "RPBE": [0.15, 1.17, 1.7, 3.6, 4.9], "bonds_at_the_saddle": "C–H 1.66 Å", "log10_prefactor": 13.9}, {"step": "Ni(CH2CHCH)* → Ni* + CH2CHCH*", "rev-vdW-DF2": [0.16, 0.52, 7.4, 8.4, 9.0], "r²SCAN+rVV10": [0.29, 0.6, 6.5, 7.6, 8.4], "optB88-vdW": [0.13, 0.51, 7.5, 8.4, 9.1], "RPBE": [0.14, 0.53, 7.2, 8.2, 8.9], "bonds_at_the_saddle": "Ni–C 2.54 Å", "log10_prefactor": 12.9}, {"step": "CH2CHCH* → CHCHCH* + H*", "rev-vdW-DF2": [-0.25, 1.1, 3.0, 4.8, 6.1], "r²SCAN+rVV10": [-0.31, 1.26, 1.3, 3.4, 4.9], "optB88-vdW": [-0.31, 1.07, 3.4, 5.1, 6.3], "RPBE": [-0.08, 1.21, 1.9, 3.9, 5.3], "bonds_at_the_saddle": "C–H 1.71 Å", "log10_prefactor": 14.5}, {"step": "CHCHCH* → C2H2* + CH*", "times": "1/2", "rev-vdW-DF2": [-0.68, 1.5, -2.2, 0.4, 2.3], "r²SCAN+rVV10": [-0.83, 1.53, -2.5, 0.2, 2.1], "optB88-vdW": [-0.72, 1.53, -2.5, 0.2, 2.1], "RPBE": [-0.59, 1.53, -2.5, 0.2, 2.1], "bonds_at_the_saddle": "C–C 1.85 Å", "log10_prefactor": 13.6}, {"step": "CHCHCH* + CH* → CHCHCHCH*", "times": "1/2", "rev-vdW-DF2": [1.38, 2.28, -10.8, -6.6, -3.7], "r²SCAN+rVV10": [1.69, 2.56, -13.9, -9.2, -5.8], "optB88-vdW": [1.41, 2.32, -11.3, -7.0, -4.0], "RPBE": [1.26, 2.24, -10.4, -6.3, -3.4], "bonds_at_the_saddle": "C–C 2.07 Å", "log10_prefactor": 13.4}, {"step": "C2H2* → C2H2(g)", "times": "1/2", "rev-vdW-DF2": [2.91, 2.91, -13.5, -8.2, -4.4], "r²SCAN+rVV10": [3.1, 3.1, -15.5, -9.8, -5.8], "optB88-vdW": [2.95, 2.95, -13.9, -8.5, -4.7], "RPBE": [2.28, 2.28, -6.8, -2.7, 0.2], "log10_prefactor": 17.4}, {"step": "2 H* → H2*", "times": "2", "rev-vdW-DF2": [0.8, 1.05, 2.4, 4.2, 5.6], "r²SCAN+rVV10": [0.92, 1.19, 0.9, 3.0, 4.5], "optB88-vdW": [0.87, 1.13, 1.5, 3.5, 5.0], "RPBE": [0.73, 1.05, 2.3, 4.2, 5.6], "bonds_at_the_saddle": "H–H 0.92 Å", "log10_prefactor": 13.4}, {"step": "H2* → H2(g)", "times": "2", "rev-vdW-DF2": [0.05, 0.05, 11.5, 11.4, 11.3], "r²SCAN+rVV10": [0.05, 0.05, 11.5, 11.4, 11.3], "optB88-vdW": [0.06, 0.06, 11.3, 11.3, 11.2], "RPBE": [-0.01, 0.0, 12.1, 11.9, 11.8], "log10_prefactor": 11.8}, {"step": "Ni* → Ni(s)", "reaction_energy_eV": {"rev-vdW-DF2": 0.06, "r²SCAN+rVV10": -0.2, "optB88-vdW": 0.13, "RPBE": 0.2}}]}, {"dose": "H2", "sum": "cyclo[CCCHCHCH]* + 1/2 CHCHCHCH* + 2 H2(g) → CpH(g) + 1/2 CH2CHCHCH2(g)", "steps": [{"step": "H2(g) → H2*", "times": "2", "rev-vdW-DF2": [-0.05, 0.0, 5.8, 5.7, 5.7], "r²SCAN+rVV10": [-0.05, 0.0, 5.8, 5.7, 5.7], "optB88-vdW": [-0.06, 0.0, 5.8, 5.7, 5.7], "RPBE": [0.01, 0.01, 5.8, 5.7, 5.7]}, {"step": "H2* → 2 H*", "times": "2", "rev-vdW-DF2": [-0.8, 0.24, 8.2, 8.4, 8.6], "r²SCAN+rVV10": [-0.92, 0.27, 7.9, 8.2, 8.4], "optB88-vdW": [-0.87, 0.26, 8.0, 8.3, 8.5], "RPBE": [-0.73, 0.32, 7.3, 7.7, 8.0], "bonds_at_the_saddle": "H–H 0.92 Å", "log10_prefactor": 10.6}, {"step": "cyclo[CCCHCHCH]* + H* → cyclo[CCHCHCHCH]*", "rev-vdW-DF2": [0.36, 1.72, -5.0, -1.8, 0.4], "r²SCAN+rVV10": [0.53, 1.83, -6.1, -2.8, -0.4], "optB88-vdW": [0.41, 1.79, -5.8, -2.5, -0.2], "RPBE": [0.24, 1.76, -5.4, -2.2, 0.1], "bonds_at_the_saddle": "C–H 1.65 Å", "log10_prefactor": 13.3}, {"step": "CHCHCHCH* + H* → CH2CHCHCH*", "times": "1/2", "rev-vdW-DF2": [-0.32, 1.07, 2.0, 4.0, 5.4], "r²SCAN+rVV10": [-0.34, 1.18, 0.9, 3.1, 4.6], "optB88-vdW": [-0.24, 1.09, 1.8, 3.8, 5.2], "RPBE": [-0.3, 1.01, 2.6, 4.5, 5.8], "bonds_at_the_saddle": "C–H 1.91 Å", "log10_prefactor": 13.4}, {"step": "CH2CHCHCH* + H* → CH2CHCHCH2*", "times": "1/2", "rev-vdW-DF2": [-0.45, 1.4, -0.9, 1.6, 3.4], "r²SCAN+rVV10": [-0.48, 1.55, -2.6, 0.2, 2.2], "optB88-vdW": [-0.4, 1.42, -1.2, 1.4, 3.2], "RPBE": [-0.54, 1.36, -0.6, 1.9, 3.6], "bonds_at_the_saddle": "C–H 1.62 Å", "log10_prefactor": 13.9}, {"step": "CH2CHCHCH2* → CH2CHCHCH2(g)", "times": "1/2", "rev-vdW-DF2": [2.57, 2.57, -8.7, -4.0, -0.8], "r²SCAN+rVV10": [2.79, 2.79, -11.0, -6.0, -2.4], "optB88-vdW": [2.6, 2.6, -9.1, -4.4, -1.1], "RPBE": [1.7, 1.7, 0.6, 3.6, 5.7], "log10_prefactor": 18.5}, {"step": "Ni(Cp)* → Ni* + (Cp)*", "rev-vdW-DF2": [0.71, 1.43, -2.2, 0.2, 2.0], "r²SCAN+rVV10": [1.11, 1.73, -5.3, -2.4, -0.2], "optB88-vdW": [0.59, 1.36, -1.5, 0.8, 2.5], "RPBE": [0.89, 1.75, -5.6, -2.6, -0.4], "bonds_at_the_saddle": "Ni–C 2.28 Å", "log10_prefactor": 12.8}, {"step": "(Cp)* + H* → CpH*", "rev-vdW-DF2": [0.13, 0.9, 3.5, 5.2, 6.4], "r²SCAN+rVV10": [0.09, 0.91, 3.3, 5.1, 6.3], "optB88-vdW": [0.19, 0.92, 3.2, 4.9, 6.2], "RPBE": [0.09, 0.82, 4.3, 5.9, 7.0], "bonds_at_the_saddle": "C–H 1.67 Å", "log10_prefactor": 13.1}, {"step": "CpH* → CpH(g)", "rev-vdW-DF2": [1.99, 1.99, -2.6, 1.0, 3.4], "r²SCAN+rVV10": [2.13, 2.13, -4.2, -0.3, 2.4], "optB88-vdW": [2.02, 2.02, -3.0, 0.7, 3.2], "RPBE": [1.03, 1.03, 7.6, 9.4, 10.6], "log10_prefactor": 18.5}, {"step": "Ni* + cyclo[CCHCHCHCH]* → Ni(cyclo[CCHCHCHCH])*", "rev-vdW-DF2": [-0.49, 0.98, 2.7, 4.5, 5.8], "r²SCAN+rVV10": [-0.84, 0.9, 3.5, 5.2, 6.3], "optB88-vdW": [-0.36, 1.03, 2.1, 4.1, 5.4], "RPBE": [-0.53, 1.06, 1.8, 3.8, 5.1], "bonds_at_the_saddle": "Ni–C 3.08 Å", "log10_prefactor": 13.1}, {"step": "Ni(cyclo[CCHCHCHCH])* + H* → Ni(Cp)*", "rev-vdW-DF2": [-0.26, 1.31, -0.3, 2.1, 3.7], "r²SCAN+rVV10": [-0.27, 1.44, -1.7, 0.9, 2.7], "optB88-vdW": [-0.21, 1.39, -1.1, 1.4, 3.1], "RPBE": [-0.33, 1.37, -0.9, 1.5, 3.3], "bonds_at_the_saddle": "C–H 1.58 Å", "log10_prefactor": 13.6}]}]}, "competing_reactions": {"fastest_steps_of_each_reactant_and_ligand": {"Ni(CH2CHCH2)(Cp)*": [{"step": "Ni(CH2CHCH2)(Cp)* → Ni(cyclo[CCHCHCHCH])(CH2CHCH2)* + H*", "values": "as above"}, {"step": "Ni(CH2CHCH2)(Cp)* → Ni(Cp)* + CH2CHCH2*", "rev-vdW-DF2": [-3.51, 0.29, 9.8, 10.3, 10.7], "r²SCAN+rVV10": [-3.61, 0.4, 8.7, 9.4, 9.9], "optB88-vdW": [-3.54, 0.31, 9.6, 10.2, 10.6], "RPBE": [-3.1, 0.65, 6.0, 7.2, 8.0], "bonds_at_the_saddle": "Ni–C 2.21 Å", "log10_prefactor": 12.9}, {"step": "Ni(CH2CHCH2)(Cp)* → Ni(CH2CHCH)(Cp)* + H*", "rev-vdW-DF2": [-2.32, 0.53, 8.1, 9.0, 9.6], "r²SCAN+rVV10": [-2.32, 0.6, 7.4, 8.4, 9.1], "optB88-vdW": [-2.44, 0.56, 7.8, 8.7, 9.4], "RPBE": [-1.79, 0.62, 7.2, 8.3, 9.0], "bonds_at_the_saddle": "C–H 1.65 Å", "log10_prefactor": 13.7}, {"step": "Ni(CH2CHCH2)(Cp)* → Ni(CH2CHCH2)Cp(g)", "rev-vdW-DF2": [1.16, 1.16, 5.3, 7.4, 8.8], "r²SCAN+rVV10": [1.26, 1.26, 4.2, 6.4, 8.0], "optB88-vdW": [1.27, 1.27, 4.2, 6.4, 8.0], "RPBE": [0.37, 0.37, 13.0, 13.1, 13.1], "log10_prefactor": 17.6}], "AlCl3*": [{"step": "AlCl3* → AlCl2* + Cl*", "rev-vdW-DF2": [0.09, 0.48, 8.0, 8.9, 9.5], "r²SCAN+rVV10": [0.19, 0.53, 7.4, 8.4, 9.1], "optB88-vdW": [0.11, 0.49, 7.8, 8.7, 9.4], "RPBE": [-0.02, 0.45, 8.2, 9.1, 9.7], "bonds_at_the_saddle": "Al–Cl 3.31 Å", "log10_prefactor": 13.1}, {"step": "AlCl3* → AlCl3(g)", "rev-vdW-DF2": [2.56, 2.56, -10.1, -5.6, -2.4], "r²SCAN+rVV10": [2.66, 2.66, -11.2, -6.4, -3.1], "optB88-vdW": [2.65, 2.65, -11.0, -6.3, -3.0], "RPBE": [1.81, 1.81, -2.1, 1.0, 3.2], "log10_prefactor": 17.0}], "H2*": [{"step": "H2* → H2(g)", "values": "as above"}, {"step": "H2* → 2 H*", "values": "as above"}], "CH2CHCH2*": [{"step": "CH2CHCH2* → CH2CHCH* + H*", "rev-vdW-DF2": [0.15, 1.32, 1.0, 3.2, 4.8], "r²SCAN+rVV10": [0.07, 1.4, 0.2, 2.6, 4.2], "optB88-vdW": [0.13, 1.33, 1.0, 3.2, 4.8], "RPBE": [0.14, 1.32, 1.0, 3.2, 4.8], "bonds_at_the_saddle": "C–H 1.60 Å", "log10_prefactor": 14.8}], "(Cp)*": [{"step": "(Cp)* → cyclo[CCHCHCHCH]* + H*", "rev-vdW-DF2": [0.04, 1.57, -2.0, 0.7, 2.6], "r²SCAN+rVV10": [0.0, 1.54, -1.6, 1.0, 2.9], "optB88-vdW": [-0.01, 1.61, -2.4, 0.3, 2.3], "RPBE": [-0.03, 1.7, -3.4, -0.5, 1.6], "bonds_at_the_saddle": "C–H 1.53 Å", "log10_prefactor": 14.5}, {"step": "(Cp)* → CHCHCHCHCH*", "rev-vdW-DF2": [0.2, 1.62, -3.2, -0.3, 1.7], "r²SCAN+rVV10": [0.08, 1.6, -3.1, -0.2, 1.8], "optB88-vdW": [0.13, 1.63, -3.4, -0.4, 1.7], "RPBE": [0.31, 1.69, -4.0, -1.0, 1.2], "bonds_at_the_saddle": "C–C 2.15 Å", "log10_prefactor": 13.9}]}, "the_precursor_alone": {"gases_given_off_less_taken_up_per_nm2": {"H2(g)": 5.0, "Ni(CH2CHCH2)Cp(g)": -2.7, "CH3CHCH2(g)": 0.12, "AlCp(g)": 0.06}, "left_on_each_nm2": {"cyclo[CCCHCHCH]*": 2.6, "CHCHCH*": 0.87, "CHCHCHCH*": 0.64, "Al(CH2CHCH2)*": 0.22, "CHCHCC*": 0.12, "CH2CCH*": 0.11}, "one_of_its_routes": "Ni2Al3(s) + Ni(CH2CHCH2)Cp(g) → 3 NiAl(s) + cyclo[CCCHCHCH]* + CHCHCH* + 2 H2(g)", "steps": [{"step": "Ni(CH2CHCH2)Cp(g) → Ni(CH2CHCH2)(Cp)*", "values": "as above"}, {"step": "Ni(CH2CHCH2)(Cp)* → Ni(cyclo[CCHCHCHCH])(CH2CHCH2)* + H*", "values": "as above"}, {"step": "Ni(cyclo[CCHCHCHCH])(CH2CHCH2)* → Ni(CH2CHCH2)* + cyclo[CCHCHCHCH]*", "values": "as above"}, {"step": "cyclo[CCHCHCHCH]* → cyclo[CCCHCHCH]* + H*", "values": "as above"}, {"step": "Ni(CH2CHCH2)* → Ni* + CH2CHCH2*", "rev-vdW-DF2": [0.06, 0.85, 3.9, 6.5], "r²SCAN+rVV10": [0.36, 1.11, 3.1, 4.6], "optB88-vdW": [-0.05, 0.74, 5.0, 6.4, 7.3], "RPBE": [0.15, 0.87, 6.4], "bonds_at_the_saddle": "Ni–C 3.35 Å", "log10_prefactor": 12.9}, {"step": "CH2CHCH2* → CH2CHCH* + H*", "values": "as above"}, {"step": "CH2CHCH* → CHCHCH* + H*", "values": "as above"}, {"step": "2 H* → H2*", "times": "2", "values": "as above"}, {"step": "H2* → H2(g)", "times": "2", "values": "as above"}, {"step": "Ni* → Ni(s)", "values": "as above"}, {"step": "Ni2Al3(s) → 2 NiAl(s) + Al*", "reaction_energy_eV": {"rev-vdW-DF2": 0.41, "r²SCAN+rVV10": 0.47, "RPBE": 0.33}}, {"step": "1/3 Ni(s) + Al* → 1/3 NiAl3(s)", "times": "3", "reaction_energy_eV": {"rev-vdW-DF2": -0.47, "r²SCAN+rVV10": -0.54, "optB88-vdW": -0.41, "RPBE": -0.43}}, {"step": "1/2 NiAl3(s) → 1/2 NiAl(s) + Al*", "times": "2", "reaction_energy_eV": {"rev-vdW-DF2": 0.09, "r²SCAN+rVV10": 0.14, "optB88-vdW": 0.04, "RPBE": 0.05}}]}, "by_thermodynamics": {"Ni(CH2CHCH2)Cp": {"reaction": "Ni2Al3(s) + Ni(CH2CHCH2)Cp(g) → 3 NiAl(s) + 11/2 C(s) + 5/2 CH4(g)", "electronic energy, and free energy at 200, 300 and 400 °C with each gas at 1 bar, in eV": {"rev-vdW-DF2": [-5.21, -6.0, -6.15, -6.29], "r²SCAN+rVV10": [-5.39, -6.18, -6.33, -6.47], "optB88-vdW": [-5.21, -6.0, -6.15, -6.29], "RPBE": [-4.42, -5.21, -5.36, -5.5]}}, "AlCl3": {"reaction": "AlCl3(g) → 1/2 [AlCl3]2(g)", "electronic energy, and free energy at 200, 300 and 400 °C with each gas at 1 bar, in eV": {"rev-vdW-DF2": [-0.63, -0.22, -0.14, -0.06], "r²SCAN+rVV10": [-0.72, -0.3, -0.23, -0.15], "optB88-vdW": [-0.65, -0.24, -0.16, -0.08], "RPBE": [-0.46, -0.05, 0.03, 0.11]}}, "H2": "none"}, "decomposition_in_the_gas": {"method": "Single points in Gaussian bases in our DFT code, on PBE0-D3(BJ) structures, for the single steps that a search with the learned potential OrbMol-v2 found likeliest. Saddles have transition-state theory's rates, and bonds that break without one a ceiling, from rejoining at every collision. The rates are for 10 Pa of the vapour in 100 Pa of N2, and are forward ones alone, so less is lost where the products rejoin. Surfaces, chains and routes of several steps aren't counted, and can be far faster. Against 5 measured rates of silanes' and aluminium alkyls' eliminations at high pressure, the rates were off by a mean factor of 18.1 in ωB97M-V, 19.8 in PBE0-D3(BJ) and 86.0 in r²SCAN-D4. As free-energy barriers, in ωB97M-V, 8 differences between them of over 0.2 eV (0.68 on average) were 29% off, and 100% had the right sign. So ωB97M-V missed our pass mark (tenfold, with differences under 50% off and 85% right in sign). No transition metal's rate was checked, nor the slowing at low pressure. These rates aren't in the simulation.", "Ni(CH2CHCH2)Cp": {"fastest_at_400_°C": "Ni(CH2CHCH2)Cp → NiHCp + CH2CCH2", "doubts": ["Some of these results are doubtful; see the notes after them."], "log10 of a ceiling on the calculated channels' forward rate per second at 200, 300 and 400 °C": {"ωB97M-V": [-7.3, -2.6, 0.7], "PBE0-D3(BJ)": [-8.6, -3.6, -0.2], "r²SCAN-D4": [-12.4, -6.8, -2.9], "ωB97M(2)": [-23.1, -15.6, -10.4], "CCSD(T)": [-15.0, -8.9, -4.7]}, "notes_on_the_results": {"doubts": ["The fastest channel, Ni(CH2CHCH2)Cp → NiHCp + CH2CCH2, needs a change of spin, so its real rate may be lower by many powers of ten.", "ωB97M-V's energy of Ni(CH2CHCH2)Cp → NiHCp + CH2CCH2 is 70 kJ/mol below CCSD(T)'s 337 (both electronic), so the main value is unsure.", "The energy of Ni(CH2CHCH2)Cp → NiHCp + CH2CCH2 by ωB97M(2) lies 97 kJ/mol outside the other functionals' 267 to 313 (all electronic). Either side may be wrong."]}}, "AlCl3": {"fastest_at_400_°C": "AlCl3 → AlCl2 + Cl", "doubts": ["Some of these results are doubtful; see the notes after them."], "log10 of a ceiling on the calculated channels' forward rate per second at 200, 300 and 400 °C": {"ωB97M-V": [-40.4, -30.4, -24.0], "PBE0-D3(BJ)": [-38.6, -28.8, -22.6], "r²SCAN-D4": [-38.8, -29.1, -22.9], "ωB97M(2)": [-39.3, -29.6, -23.4], "CCSD(T)": [-39.3, -29.6, -23.4]}, "notes_on_the_results": {"doubts": ["The splitting of Al2Cl6 isn't counted as decomposition. The total lacks their reactions with each other, and the oligomers' own channels."]}}, "H2": {"fastest_at_400_°C": "H2 → 2 H", "log10 of a ceiling on the calculated channels' forward rate per second at 200, 300 and 400 °C": {"ωB97M-V": [-39.8, -31.6, -25.8], "PBE0-D3(BJ)": [-38.0, -30.1, -24.5], "r²SCAN-D4": [-39.4, -31.3, -25.6], "ωB97M(2)": [-39.8, -31.6, -25.8], "CCSD(T)": [-40.2, -31.9, -26.1]}}}}, "simulated_growth": {"about": "Simulated every 25 °C. Growth is the metal's atoms a nm² in the last cycle, and counts from 0.15. It's unlimited, as in chemical vapour deposition, if it's over 30 or if a dose of the precursor by itself still deposits over a quarter as much after 200 to 1,900 s of it, on the shared steps, which lack any traps or routes that this cycle's add. That deposit may then still be changing, by tenfold or more. What one reactant deposits otherwise is named at about that share, and etching is a net loss of the metal. Such rates assume an endless supply of gas. Self-limited growth needn't be saturated, since the cycle may clear the residues that stop a reactant by itself. A window is where growth is self-limited, the metal's share of the deposit is within 9 at.% of the film's, the precursor doesn't go on depositing with its residues, and no foreign solid is named. One is named only if it's favoured at the end of every dose (in unlimited growth, of the precursor's), among the elements and the incomplete set of compounds, nearly all binary, that were calculated. The face also has to hold over one atom a nm² of each of its foreign elements, even if only in whole ligands, so a solid may be favoured within a window too. Of several, the one that gains most for each of its atoms is named, though another may be more stable. All four functionals put every checked deposition from a halide, a carbonyl or RuO4 too far uphill, by about half of its enthalpy's mean size, so a lack of growth, or etching, may be false even where they agree.", "doubt": "Any metal from the precursor by itself grows at this compound face's rates, though it would soon cover the face, so such growth may be false. The precursor's carbon has no sink in the model's main runs, so any that stays shuts the face, and limits the growth by assumption. A lack of deposition by the precursor alone, or a window's upper end, is therefore no sign that it's stable. Only bare C atoms and chains become graphite, so any other fragments can jam the face, and delay that by over 100 K.", "rev-vdW-DF2": {"outcomes": {"50 °C": "no growth of Ni2Al3", "75 to 350 °C": "no growth of Ni2Al3, with solid C favoured", "375 to 575 °C": "self-limited growth, off the film's composition, with solid C favoured", "625 to 650 °C": "unlimited growth, off the film's composition, with solid C favoured"}, "°C": [100, 150, 200, 250, 350], "Ni in a cycle": [0, 0, 0, 0, -0.006, 0.06], "Al in a cycle": [0, 0, 0, 0, -0.0092, 0.012], "Ni from the precursor alone, with no sink for its carbon": [0.017, 0, 0, 0, 0, 0, -0.011], "Ni from the precursor alone, if its residues can form solids, and its carbon graphite, with no barrier": [0.017, 0, 0, 0, 0, 0, -0.011], "still_changing_in_the_last_cycle": "325 to 350 °C", "earlier_cycles_that_did_grow_where_the_last_doesn't,_if_ten_or_more": {"350 °C": 33}, "at_350_°C_where_the_cycles_give_no_growth": {"most_limiting_step": "CHCHCH* → C2H2* + CH*, in the dose and purge of AlCl3. Its barrier on the bare face is 1.50 eV. Made ten times faster both ways, it raises the growth a few cycles later from 0.06 to 0.21, the most of 23 tried that pile up no residue. Over the last 20 of 200 more cycles the mean growth is 0.21 with that haste, and 0.06 without."}}, "r²SCAN+rVV10": {"outcomes": {"50 to 75 °C": "no growth of Ni2Al3", "100 °C": "no growth of Ni2Al3, with solid Al4C3 favoured", "125 to 425 °C": "no growth of Ni2Al3, with solid C favoured", "450 to 550 °C": "self-limited growth, off the film's composition, with solid C favoured", "625 to 650 °C": "unlimited growth, off the film's composition, with solid C favoured"}, "°C": [100, 150, 200, 250, 350], "Ni in a cycle": [0, 0, 0, 0, 0, 0, 0], "Al in a cycle": [0, 0, 0, 0, 0, 0, 0], "Ni from the precursor alone, with no sink for its carbon": [0, 0, 0, 0, 0, 0], "Ni from the precursor alone, if its residues can form solids, and its carbon graphite, with no barrier": [0, 0, 0, 0, 0, 0], "still_changing_in_the_last_cycle": "450 °C", "at_400_°C_where_the_cycles_give_no_growth": {"most_limiting_step": "Cl* + H* → HCl*, in the dose and purge of H2. Its barrier on the bare face is 2.39 eV. Made ten times faster both ways, it raises the growth a few cycles later from -0.0015 to 0.0053, the most of 27 tried that pile up no residue. Over the last 20 of 200 more cycles the mean growth is 0.0033 with that haste, and -0.0011 without."}}, "optB88-vdW": {"outcomes": {"50 °C": "no growth of Ni2Al3", "75 to 350 °C": "no growth of Ni2Al3, with solid C favoured", "375 to 575 °C": "self-limited growth, off the film's composition, with solid C favoured", "625 to 650 °C": "unlimited growth, off the film's composition, with solid C favoured"}, "°C": [100, 150, 200, 250, 350], "Ni in a cycle": [0, 0, 0, 0, -0.012], "Al in a cycle": [0, 0, 0, 0, -0.019, 0.0069], "Ni from the precursor alone, with no sink for its carbon": [0, 0.013, 0, 0, 0, 0, 0], "Ni from the precursor alone, if its residues can form solids, and its carbon graphite, with no barrier": [0, 0.013, 0, 0, 0, 0, 0], "still_changing_in_the_last_cycle": "300 to 350 °C", "earlier_cycles_that_did_grow_where_the_last_doesn't,_if_ten_or_more": {"350 °C": 28}, "at_350_°C_where_the_cycles_give_no_growth": {"most_limiting_step": "(Cp)* + H* → CpH*, in the dose and purge of H2. Its barrier on the bare face is 0.92 eV. Made ten times faster both ways, it raises the growth a few cycles later from 0.11 to 0.2, the most of 29 tried that pile up no residue. Over the last 20 of 200 more cycles the mean growth is 0.22 with that haste, and 0.11 without."}}, "RPBE": {"outcomes": {"50 to 100 °C": "no growth of Ni2Al3", "125 °C": "no growth of Ni2Al3, with solid C favoured", "150 to 200 °C": "no growth of Ni2Al3", "225 to 500 °C": "no growth of Ni2Al3, with solid C favoured", "525 to 575 °C": "etching, with solid C favoured", "600 to 650 °C": "etching, with solid C favoured; a dose converts or removes nearly all of the main solid within reach, so the amounts may depend on that assumed depth"}, "°C": [100, 150, 200, 250, 350], "Ni in a cycle": [0, 0, 0, -0.014, -0.015, -0.034, 0.019], "Al in a cycle": [0, -0.0089, -0.023, -0.059, -0.017], "Ni from the precursor alone, with no sink for its carbon": [0, 0, 0, 0.0058, 0, 0.0056, -0.0099], "Ni from the precursor alone, if its residues can form solids, and its carbon graphite, with no barrier": [0, 0, 0, 0.0058, 0, 0.012, 0]}, "rev-vdW-DF2, if every adsorbate crowds every other": {"50 to 75 °C": "no growth of Ni2Al3", "100 to 525 °C": "no growth of Ni2Al3, with solid C favoured", "550 to 650 °C": "unlimited growth, off the film's composition, with solid C favoured"}, "rev-vdW-DF2, if a metal atom can join or leave the film with one halogen, as at a kink": {"50 °C": "no growth of Ni2Al3", "75 to 350 °C": "no growth of Ni2Al3, with solid C favoured", "375 to 575 °C": "self-limited growth, off the film's composition, with solid C favoured", "625 to 650 °C": "unlimited growth, off the film's composition, with solid C favoured"}}, "one_simulated_cycle": {"about": "Only the largest amounts are given.", "doses": [{"dose": "Ni(CH2CHCH2)Cp", "gases_given_off_less_taken_up": {"Ni(CH2CHCH2)Cp(g)": -0.51, "C2H2(g)": 0.067}, "left_after_its_purge": {"CHCHCH*": 0.27, "CHCHCHCH*": 0.14, "Cl*": 0.078}, "change_in_solids": {"Ni(s)": 0.7}}, {"dose": "AlCl3", "gases_given_off_less_taken_up": {"C2H2(g)": 0.076, "AlCl3(g)": -0.056, "H2(g)": 0.038}, "left_after_its_purge": {"CHCHCHCH*": 0.19, "Cl*": 0.18, "CHCHCH*": 0.14}, "change_in_solids": {"Ni(s)": -0.13, "Ni3Al(s)": 0.055}}, {"dose": "H2", "gases_given_off_less_taken_up": {"H2(g)": -1.2, "CpH(g)": 0.41, "HCl(g)": 0.16, "Ni(CH2CHCH2)Cp(g)": 0.14, "CH2CHCHCH2(g)": 0.092, "C2H2(g)": 0.052, "CH3CHCH2(g)": 0.044}, "left_after_its_purge": {"Ni(cyclo[CCHCHCHCH])*": 0.24, "CH*": 0.082, "Cl*": 0.079}, "change_in_solids": {"Ni(s)": -0.35}}]}, "simulated_window_up_to_400_°C": {"rev-vdW-DF2": "none", "r²SCAN+rVV10": "none", "optB88-vdW": "none", "RPBE": "none", "agreement": "No functional has one.", "rev-vdW-DF2, if every adsorbate crowds every other": "none", "rev-vdW-DF2, if a metal atom can join or leave the film with one halogen, as at a kink": "none", "self-limited growth, without the window's other conditions": {"rev-vdW-DF2": "375 to 400 °C", "r²SCAN+rVV10": "none", "optB88-vdW": "375 to 400 °C", "RPBE": "none"}}}